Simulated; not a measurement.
{"formula": "Cu2CdSnTe4", "space_group": "I-42m", "property": "spin–orbit splittings at the band edges", "method": {"name": "r²SCAN with spin–orbit coupling", "program": "dft", "known_error": "In our tests on 11 semiconductors with no atom heavier than tellurium, r²SCAN's split-off energies were typically 5% under the measured ones (in Carrier and Wei, arXiv:cond-mat/0403409), while its gaps are usually too narrow, and its spin splittings have had only one test against measurement (Sakano et al., arXiv:1205.3005)."}, "notes": ["The bands, and so the gap, were made self-consistent with spin–orbit coupling, with no atom moved.", "The remaining notes are on the crystal's structure and ground state.", "r²SCAN+rVV10 puts Cu's and Ag's filled d levels too high, so such a compound's gap is typically 0.6 to 1.1 eV too narrow, and can close.", "With spin–orbit coupling a gap in r²SCAN+rVV10 is usually too narrow, so it needn't be nearer the real one than the gap without."], "structure": {"cell": {"a": 6.218, "c": 12.3}, "sites": [["Cu", "4d", 0, 0.5, 0.25], ["Cd", "2a", 0, 0, 0], ["Sn", "2b", 0, 0, 0.5], ["Te", "8i", 0.2479, 0.2479, 0.358]], "relaxed_in": "r²SCAN+rVV10", "starting_structure": "a calculated one from the Materials Project"}, "values": {"r²SCAN_gap_without_the_coupling_eV": 0.21, "r²SCAN_gap_with_the_coupling_eV": 0.0}, "ground_state": {"method": "r²SCAN+rVV10", "program": "dft", "energy_above_hull_meV_per_atom": 12, "magnetic_order": "none"}, "notes_on_the_results": {"notes": ["With the coupling any gap is under 0.05 eV in this functional, so there are no band edges to tell of.", "HSE06 with the coupling keeps a gap, of 0.46 eV."]}, "run_times": {"this_property": ["r²SCAN single point, 2 runs (8 atoms): 7 s (36 k-points) and 15 s (144 k-points) on 4 vCPUs (AMD EPYC).", "r²SCAN single point with band energies, 3 runs (8 atoms, 5×5×5 k-mesh): from 12 s (bands at 7 k-points) to 30 s (bands at 61 k-points) on 4 vCPUs (AMD EPYC), summing to 54 s.", "r²SCAN+SOC single point with band energies (8 atoms, 75 k-points, with a search for the band edges): 2.2 min on 16 vCPUs (Intel Xeon).", "Together these used 40 vCPU-minutes."]}}